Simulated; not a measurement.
{"series": "on several surfaces: Si₂H₆ binds at X–H and loses SiH₃ as SiH₄", "what_changes": "the surface", "about": "These values are gathered from the members' own records, and the series may have further members that aren't given here. A pair of members is compared in the methods that have both. The methods disagree on it if two put it in opposite orders, each by more than any stated margin, and it's otherwise too close to tell if one is within that margin. Signs are counted likewise. A percentage is null where the mean size is within the margin. Agreement between methods doesn't show that they're right.", "quantities": [{"quantity": "the barrier from the lowest earlier minimum on the surface to the saddle, in eV", "methods_and_checks": [{"for": ["amorphous SiO₂ with 4.1 OH per nm²", "α-cristobalite SiO₂(101) with 4.9 single silanols per nm²", "β-Si₃N₄(0001) with 6.0 NH₂ and 6.0 NH per nm²"], "about": "Plane-wave PAW DFT on slabs in the DFT code, with no zero-point terms. A learned potential proposed the structures, r²SCAN+rVV10 converged them, and any other method is a single point on those. This sort of step missed our check against measurements. Against 4 measured apparent activation energies, of silanes with silica's OH and of water with Al–CH₃, with zero-point terms added, r²SCAN+rVV10 was off by 0.27 eV on average (31% of their mean size), and too low in 2. On the same structures the error was 0.26 eV (30%) in HSE06-D3(BJ), 0.28 eV (33%) in rev-vdW-DF2, 0.48 eV (56%) in RPBE. Of 5 differences over 0.3 eV between those cases, r²SCAN+rVV10 had the right sign in 3, and was off by 0.45 eV (55%) on average. One reference was measured in supercritical CO₂, and one is our slope through two measured rates. No barrier of a metal precursor, or on a nitride, was checked. As a rough test of energies, one molecule's ligand exchanges in r²SCAN+rVV10 released this share of a whole cycle's measured heat, which includes the film's condensation: 72% for Al₂O₃. RPBE has no dispersion term, so can put a state that dispersion binds, as it does a large adsorbed molecule, far too high. The methods' agreement is therefore also counted without it. A value “on a cluster” is a hybrid's on the slab, corrected to the named method on a cluster that is cut from it, and so isn't independent of that hybrid's."}, {"for": ["hydroxylated α-Al₂O₃(0001), with 15.3 bridging OH per nm²"], "about": "Plane-wave PAW DFT on slabs in the DFT code, with no zero-point terms. A learned potential proposed the structures, r²SCAN+rVV10 converged them, and any other method is a single point on those. This sort of step missed our check against measurements. Against 4 measured apparent activation energies, of silanes with silica's OH and of water with Al–CH₃, with zero-point terms added, r²SCAN+rVV10 was off by 0.27 eV on average (31% of their mean size), and too low in 2. On the same structures the error was 0.26 eV (30%) in HSE06-D3(BJ), 0.28 eV (33%) in rev-vdW-DF2, 0.48 eV (56%) in RPBE. Of 5 differences over 0.3 eV between those cases, r²SCAN+rVV10 had the right sign in 3, and was off by 0.45 eV (55%) on average. One reference was measured in supercritical CO₂, and one is our slope through two measured rates. No barrier of a metal precursor, or on a nitride, was checked. As a rough test of energies, one molecule's ligand exchanges in r²SCAN+rVV10 released this share of a whole cycle's measured heat, which includes the film's condensation: 72% for Al₂O₃. RPBE has no dispersion term, so can put a state that dispersion binds, as it does a large adsorbed molecule, far too high. The methods' agreement is therefore also counted without it."}], "members": [{"member": "amorphous SiO₂ with 4.1 OH per nm²", "note": "It lies at whichever site of one amorphous patch its own search chose, so a difference from another member can be that of their sites.", "r²SCAN+rVV10": 1.84, "CCSD(T) on a cluster": 2.07, "HSE06-D3(BJ)": 1.92, "rev-vdW-DF2": 1.83, "RPBE": 1.84, "ωB97M-V": 1.98}, {"member": "hydroxylated α-Al₂O₃(0001), with 15.3 bridging OH per nm²", "note": "Its own record lists a doubt.", "r²SCAN+rVV10": 1.51, "HSE06-D3(BJ)": 1.42, "rev-vdW-DF2": 1.49, "RPBE": 1.92, "ωB97M-V": 1.51}, {"member": "α-cristobalite SiO₂(101) with 4.9 single silanols per nm²", "note": "Its own record lists a doubt.", "r²SCAN+rVV10": 1.73, "CCSD(T) on a cluster": 1.96, "HSE06-D3(BJ)": 1.76, "rev-vdW-DF2": 1.7, "RPBE": 1.71, "ωB97M-V": 1.86}, {"member": "β-Si₃N₄(0001) with 6.0 NH₂ and 6.0 NH per nm²", "r²SCAN+rVV10": 1.32, "CCSD(T) on a cluster": 1.5, "HSE06-D3(BJ)": 1.22, "rev-vdW-DF2": 1.24, "RPBE": 1.29, "ωB97M-V": 1.43}], "agreement": {"margin": 0.03, "all methods but CCSD(T) on a cluster and RPBE": {"on_each_member's_sign": {"agree": 4, "disagree": 0}, "on_each_pair's_order": {"agree": 6, "disagree": 0}}, "all methods": {"on_each_member's_sign": {"agree": 4, "disagree": 0}, "on_each_pair's_order": {"agree": 4, "disagree": 2}}, "HSE06-D3(BJ) against r²SCAN+rVV10": {"on_each_member's_sign": {"agree": 4, "disagree": 0}, "on_each_pair's_order": {"agree": 6, "disagree": 0}, "mean_difference": -0.02, "mean_absolute_difference_as_percent_of_the_mean_size": 4.7, "mean_absolute_difference_in_changes_between_members_as_percent_of_their_mean_size": 37.1}, "rev-vdW-DF2 against r²SCAN+rVV10": {"on_each_member's_sign": {"agree": 4, "disagree": 0}, "on_each_pair's_order": {"agree": 6, "disagree": 0}, "mean_difference": -0.035, "mean_absolute_difference_as_percent_of_the_mean_size": 2.2, "mean_absolute_difference_in_changes_between_members_as_percent_of_their_mean_size": 12.4}, "ωB97M-V against r²SCAN+rVV10": {"on_each_member's_sign": {"agree": 4, "disagree": 0}, "on_each_pair's_order": {"agree": 6, "disagree": 0}, "mean_difference": 0.095, "mean_absolute_difference_as_percent_of_the_mean_size": 5.9, "mean_absolute_difference_in_changes_between_members_as_percent_of_their_mean_size": 24.7}, "RPBE against r²SCAN+rVV10": {"on_each_member's_sign": {"agree": 4, "disagree": 0}, "on_each_pair's_order": {"agree": 4, "disagree": 2}, "mean_difference": 0.09, "mean_absolute_difference_as_percent_of_the_mean_size": 7.2, "mean_absolute_difference_in_changes_between_members_as_percent_of_their_mean_size": 75.3}, "CCSD(T) on a cluster against r²SCAN+rVV10": {"on_each_member's_sign": {"agree": 3, "disagree": 0}, "on_each_pair's_order": {"agree": 3, "disagree": 0}, "mean_difference": 0.213, "mean_absolute_difference_as_percent_of_the_mean_size": 13.1, "mean_absolute_difference_in_changes_between_members_as_percent_of_their_mean_size": 9.6}}}, {"quantity": "the largest rise on the whole way from the reactants to the products, any desorption included, in eV", "methods_and_checks": [{"for": ["amorphous SiO₂ with 4.1 OH per nm²", "α-cristobalite SiO₂(101) with 4.9 single silanols per nm²", "β-Si₃N₄(0001) with 6.0 NH₂ and 6.0 NH per nm²"], "about": "Plane-wave PAW DFT on slabs in the DFT code, with no zero-point terms. A learned potential proposed the structures, r²SCAN+rVV10 converged them, and any other method is a single point on those. This sort of step missed our check against measurements. Against 4 measured apparent activation energies, of silanes with silica's OH and of water with Al–CH₃, with zero-point terms added, r²SCAN+rVV10 was off by 0.27 eV on average (31% of their mean size), and too low in 2. On the same structures the error was 0.26 eV (30%) in HSE06-D3(BJ), 0.28 eV (33%) in rev-vdW-DF2, 0.48 eV (56%) in RPBE. Of 5 differences over 0.3 eV between those cases, r²SCAN+rVV10 had the right sign in 3, and was off by 0.45 eV (55%) on average. One reference was measured in supercritical CO₂, and one is our slope through two measured rates. No barrier of a metal precursor, or on a nitride, was checked. As a rough test of energies, one molecule's ligand exchanges in r²SCAN+rVV10 released this share of a whole cycle's measured heat, which includes the film's condensation: 72% for Al₂O₃. RPBE has no dispersion term, so can put a state that dispersion binds, as it does a large adsorbed molecule, far too high. The methods' agreement is therefore also counted without it. A value “on a cluster” is a hybrid's on the slab, corrected to the named method on a cluster that is cut from it, and so isn't independent of that hybrid's."}, {"for": ["hydroxylated α-Al₂O₃(0001), with 15.3 bridging OH per nm²"], "about": "Plane-wave PAW DFT on slabs in the DFT code, with no zero-point terms. A learned potential proposed the structures, r²SCAN+rVV10 converged them, and any other method is a single point on those. This sort of step missed our check against measurements. Against 4 measured apparent activation energies, of silanes with silica's OH and of water with Al–CH₃, with zero-point terms added, r²SCAN+rVV10 was off by 0.27 eV on average (31% of their mean size), and too low in 2. On the same structures the error was 0.26 eV (30%) in HSE06-D3(BJ), 0.28 eV (33%) in rev-vdW-DF2, 0.48 eV (56%) in RPBE. Of 5 differences over 0.3 eV between those cases, r²SCAN+rVV10 had the right sign in 3, and was off by 0.45 eV (55%) on average. One reference was measured in supercritical CO₂, and one is our slope through two measured rates. No barrier of a metal precursor, or on a nitride, was checked. As a rough test of energies, one molecule's ligand exchanges in r²SCAN+rVV10 released this share of a whole cycle's measured heat, which includes the film's condensation: 72% for Al₂O₃. RPBE has no dispersion term, so can put a state that dispersion binds, as it does a large adsorbed molecule, far too high. The methods' agreement is therefore also counted without it."}], "members": [{"member": "amorphous SiO₂ with 4.1 OH per nm²", "note": "It lies at whichever site of one amorphous patch its own search chose, so a difference from another member can be that of their sites.", "r²SCAN+rVV10": 1.84, "CCSD(T) on a cluster": 2.07, "HSE06-D3(BJ)": 1.92, "rev-vdW-DF2": 1.83, "RPBE": 2.05, "ωB97M-V": 1.98}, {"member": "hydroxylated α-Al₂O₃(0001), with 15.3 bridging OH per nm²", "note": "Its own record lists a doubt.", "r²SCAN+rVV10": 1.51, "HSE06-D3(BJ)": 1.42, "rev-vdW-DF2": 1.49, "RPBE": 2.16, "ωB97M-V": 1.51}, {"member": "α-cristobalite SiO₂(101) with 4.9 single silanols per nm²", "note": "Its own record lists a doubt.", "r²SCAN+rVV10": 1.73, "CCSD(T) on a cluster": 1.96, "HSE06-D3(BJ)": 1.76, "rev-vdW-DF2": 1.7, "RPBE": 1.96, "ωB97M-V": 1.86}, {"member": "β-Si₃N₄(0001) with 6.0 NH₂ and 6.0 NH per nm²", "r²SCAN+rVV10": 1.32, "CCSD(T) on a cluster": 1.5, "HSE06-D3(BJ)": 1.22, "rev-vdW-DF2": 1.24, "RPBE": 1.74, "ωB97M-V": 1.43}], "agreement": {"margin": 0.03, "all methods but CCSD(T) on a cluster and RPBE": {"on_each_member's_sign": {"agree": 4, "disagree": 0}, "on_each_pair's_order": {"agree": 6, "disagree": 0}}, "all methods": {"on_each_member's_sign": {"agree": 4, "disagree": 0}, "on_each_pair's_order": {"agree": 4, "disagree": 2}}, "HSE06-D3(BJ) against r²SCAN+rVV10": {"on_each_member's_sign": {"agree": 4, "disagree": 0}, "on_each_pair's_order": {"agree": 6, "disagree": 0}, "mean_difference": -0.02, "mean_absolute_difference_as_percent_of_the_mean_size": 4.7, "mean_absolute_difference_in_changes_between_members_as_percent_of_their_mean_size": 37.1}, "rev-vdW-DF2 against r²SCAN+rVV10": {"on_each_member's_sign": {"agree": 4, "disagree": 0}, "on_each_pair's_order": {"agree": 6, "disagree": 0}, "mean_difference": -0.035, "mean_absolute_difference_as_percent_of_the_mean_size": 2.2, "mean_absolute_difference_in_changes_between_members_as_percent_of_their_mean_size": 12.4}, "ωB97M-V against r²SCAN+rVV10": {"on_each_member's_sign": {"agree": 4, "disagree": 0}, "on_each_pair's_order": {"agree": 6, "disagree": 0}, "mean_difference": 0.095, "mean_absolute_difference_as_percent_of_the_mean_size": 5.9, "mean_absolute_difference_in_changes_between_members_as_percent_of_their_mean_size": 24.7}, "RPBE against r²SCAN+rVV10": {"on_each_member's_sign": {"agree": 4, "disagree": 0}, "on_each_pair's_order": {"agree": 4, "disagree": 2}, "mean_difference": 0.377, "mean_absolute_difference_as_percent_of_the_mean_size": 23.6, "mean_absolute_difference_in_changes_between_members_as_percent_of_their_mean_size": 84.8}, "CCSD(T) on a cluster against r²SCAN+rVV10": {"on_each_member's_sign": {"agree": 3, "disagree": 0}, "on_each_pair's_order": {"agree": 3, "disagree": 0}, "mean_difference": 0.213, "mean_absolute_difference_as_percent_of_the_mean_size": 13.1, "mean_absolute_difference_in_changes_between_members_as_percent_of_their_mean_size": 9.6}}}, {"quantity": "the saddle's energy from the gas, in eV", "methods_and_checks": [{"for": ["amorphous SiO₂ with 4.1 OH per nm²", "α-cristobalite SiO₂(101) with 4.9 single silanols per nm²", "β-Si₃N₄(0001) with 6.0 NH₂ and 6.0 NH per nm²"], "about": "Plane-wave PAW DFT on slabs in the DFT code, with no zero-point terms. A learned potential proposed the structures, r²SCAN+rVV10 converged them, and any other method is a single point on those. This sort of step missed our check against measurements. Against 4 measured apparent activation energies, of silanes with silica's OH and of water with Al–CH₃, with zero-point terms added, r²SCAN+rVV10 was off by 0.27 eV on average (31% of their mean size), and too low in 2. On the same structures the error was 0.26 eV (30%) in HSE06-D3(BJ), 0.28 eV (33%) in rev-vdW-DF2, 0.48 eV (56%) in RPBE. Of 5 differences over 0.3 eV between those cases, r²SCAN+rVV10 had the right sign in 3, and was off by 0.45 eV (55%) on average. One reference was measured in supercritical CO₂, and one is our slope through two measured rates. No barrier of a metal precursor, or on a nitride, was checked. As a rough test of energies, one molecule's ligand exchanges in r²SCAN+rVV10 released this share of a whole cycle's measured heat, which includes the film's condensation: 72% for Al₂O₃. RPBE has no dispersion term, so can put a state that dispersion binds, as it does a large adsorbed molecule, far too high. The methods' agreement is therefore also counted without it. A value “on a cluster” is a hybrid's on the slab, corrected to the named method on a cluster that is cut from it, and so isn't independent of that hybrid's."}, {"for": ["hydroxylated α-Al₂O₃(0001), with 15.3 bridging OH per nm²"], "about": "Plane-wave PAW DFT on slabs in the DFT code, with no zero-point terms. A learned potential proposed the structures, r²SCAN+rVV10 converged them, and any other method is a single point on those. This sort of step missed our check against measurements. Against 4 measured apparent activation energies, of silanes with silica's OH and of water with Al–CH₃, with zero-point terms added, r²SCAN+rVV10 was off by 0.27 eV on average (31% of their mean size), and too low in 2. On the same structures the error was 0.26 eV (30%) in HSE06-D3(BJ), 0.28 eV (33%) in rev-vdW-DF2, 0.48 eV (56%) in RPBE. Of 5 differences over 0.3 eV between those cases, r²SCAN+rVV10 had the right sign in 3, and was off by 0.45 eV (55%) on average. One reference was measured in supercritical CO₂, and one is our slope through two measured rates. No barrier of a metal precursor, or on a nitride, was checked. As a rough test of energies, one molecule's ligand exchanges in r²SCAN+rVV10 released this share of a whole cycle's measured heat, which includes the film's condensation: 72% for Al₂O₃. RPBE has no dispersion term, so can put a state that dispersion binds, as it does a large adsorbed molecule, far too high. The methods' agreement is therefore also counted without it."}], "members": [{"member": "amorphous SiO₂ with 4.1 OH per nm²", "note": "It lies at whichever site of one amorphous patch its own search chose, so a difference from another member can be that of their sites.", "r²SCAN+rVV10": 1.33, "CCSD(T) on a cluster": 1.5, "HSE06-D3(BJ)": 1.25, "rev-vdW-DF2": 1.31, "RPBE": 2.05, "ωB97M-V": 1.41}, {"member": "hydroxylated α-Al₂O₃(0001), with 15.3 bridging OH per nm²", "note": "Its own record lists a doubt.", "r²SCAN+rVV10": 1.12, "HSE06-D3(BJ)": 0.91, "rev-vdW-DF2": 1.13, "RPBE": 2.16, "ωB97M-V": 1.07}, {"member": "α-cristobalite SiO₂(101) with 4.9 single silanols per nm²", "note": "Its own record lists a doubt.", "r²SCAN+rVV10": 1.39, "CCSD(T) on a cluster": 1.57, "HSE06-D3(BJ)": 1.33, "rev-vdW-DF2": 1.4, "RPBE": 1.96, "ωB97M-V": 1.48}, {"member": "β-Si₃N₄(0001) with 6.0 NH₂ and 6.0 NH per nm²", "r²SCAN+rVV10": 0.99, "CCSD(T) on a cluster": 1.08, "HSE06-D3(BJ)": 0.78, "rev-vdW-DF2": 0.99, "RPBE": 1.74, "ωB97M-V": 1.01}], "agreement": {"margin": 0.03, "all methods but CCSD(T) on a cluster and RPBE": {"on_each_member's_sign": {"agree": 4, "disagree": 0}, "on_each_pair's_order": {"agree": 6, "disagree": 0}}, "all methods": {"on_each_member's_sign": {"agree": 4, "disagree": 0}, "on_each_pair's_order": {"agree": 3, "disagree": 3}}, "HSE06-D3(BJ) against r²SCAN+rVV10": {"on_each_member's_sign": {"agree": 4, "disagree": 0}, "on_each_pair's_order": {"agree": 6, "disagree": 0}, "mean_difference": -0.14, "mean_absolute_difference_as_percent_of_the_mean_size": 11.6, "mean_absolute_difference_in_changes_between_members_as_percent_of_their_mean_size": 41.1}, "rev-vdW-DF2 against r²SCAN+rVV10": {"on_each_member's_sign": {"agree": 4, "disagree": 0}, "on_each_pair's_order": {"agree": 6, "disagree": 0}, "mean_difference": 0.0, "mean_absolute_difference_as_percent_of_the_mean_size": 0.8, "mean_absolute_difference_in_changes_between_members_as_percent_of_their_mean_size": 7.1}, "ωB97M-V against r²SCAN+rVV10": {"on_each_member's_sign": {"agree": 4, "disagree": 0}, "on_each_pair's_order": {"agree": 6, "disagree": 0}, "mean_difference": 0.035, "mean_absolute_difference_as_percent_of_the_mean_size": 5.0, "mean_absolute_difference_in_changes_between_members_as_percent_of_their_mean_size": 34.0}, "RPBE against r²SCAN+rVV10": {"on_each_member's_sign": {"agree": 4, "disagree": 0}, "on_each_pair's_order": {"agree": 3, "disagree": 3}, "mean_difference": 0.77, "mean_absolute_difference_as_percent_of_the_mean_size": 63.8, "mean_absolute_difference_in_changes_between_members_as_percent_of_their_mean_size": 102.1}, "CCSD(T) on a cluster against r²SCAN+rVV10": {"on_each_member's_sign": {"agree": 3, "disagree": 0}, "on_each_pair's_order": {"agree": 3, "disagree": 0}, "mean_difference": 0.147, "mean_absolute_difference_as_percent_of_the_mean_size": 11.9, "mean_absolute_difference_in_changes_between_members_as_percent_of_their_mean_size": 22.5}}}, {"quantity": "the adsorption energy, in eV", "methods_and_checks": [{"for": ["amorphous SiO₂ with 4.1 OH per nm²", "α-cristobalite SiO₂(101) with 4.9 single silanols per nm²", "β-Si₃N₄(0001) with 6.0 NH₂ and 6.0 NH per nm²"], "about": "Plane-wave PAW DFT on slabs in the DFT code, with no zero-point terms. A learned potential proposed the structures, r²SCAN+rVV10 converged them, and any other method is a single point on those. This sort of step missed our check against measurements. Against 4 measured apparent activation energies, of silanes with silica's OH and of water with Al–CH₃, with zero-point terms added, r²SCAN+rVV10 was off by 0.27 eV on average (31% of their mean size), and too low in 2. On the same structures the error was 0.26 eV (30%) in HSE06-D3(BJ), 0.28 eV (33%) in rev-vdW-DF2, 0.48 eV (56%) in RPBE. Of 5 differences over 0.3 eV between those cases, r²SCAN+rVV10 had the right sign in 3, and was off by 0.45 eV (55%) on average. One reference was measured in supercritical CO₂, and one is our slope through two measured rates. No barrier of a metal precursor, or on a nitride, was checked. As a rough test of energies, one molecule's ligand exchanges in r²SCAN+rVV10 released this share of a whole cycle's measured heat, which includes the film's condensation: 72% for Al₂O₃. RPBE has no dispersion term, so can put a state that dispersion binds, as it does a large adsorbed molecule, far too high. The methods' agreement is therefore also counted without it. A value “on a cluster” is a hybrid's on the slab, corrected to the named method on a cluster that is cut from it, and so isn't independent of that hybrid's."}, {"for": ["hydroxylated α-Al₂O₃(0001), with 15.3 bridging OH per nm²"], "about": "Plane-wave PAW DFT on slabs in the DFT code, with no zero-point terms. A learned potential proposed the structures, r²SCAN+rVV10 converged them, and any other method is a single point on those. This sort of step missed our check against measurements. Against 4 measured apparent activation energies, of silanes with silica's OH and of water with Al–CH₃, with zero-point terms added, r²SCAN+rVV10 was off by 0.27 eV on average (31% of their mean size), and too low in 2. On the same structures the error was 0.26 eV (30%) in HSE06-D3(BJ), 0.28 eV (33%) in rev-vdW-DF2, 0.48 eV (56%) in RPBE. Of 5 differences over 0.3 eV between those cases, r²SCAN+rVV10 had the right sign in 3, and was off by 0.45 eV (55%) on average. One reference was measured in supercritical CO₂, and one is our slope through two measured rates. No barrier of a metal precursor, or on a nitride, was checked. As a rough test of energies, one molecule's ligand exchanges in r²SCAN+rVV10 released this share of a whole cycle's measured heat, which includes the film's condensation: 72% for Al₂O₃. RPBE has no dispersion term, so can put a state that dispersion binds, as it does a large adsorbed molecule, far too high. The methods' agreement is therefore also counted without it."}], "members": [{"member": "amorphous SiO₂ with 4.1 OH per nm²", "note": "It lies at whichever site of one amorphous patch its own search chose, so a difference from another member can be that of their sites.", "r²SCAN+rVV10": -0.51, "CCSD(T) on a cluster": -0.56, "HSE06-D3(BJ)": -0.66, "rev-vdW-DF2": -0.52, "RPBE": 0.21, "ωB97M-V": -0.56}, {"member": "hydroxylated α-Al₂O₃(0001), with 15.3 bridging OH per nm²", "note": "Its own record lists a doubt.", "r²SCAN+rVV10": -0.38, "HSE06-D3(BJ)": -0.5, "rev-vdW-DF2": -0.36, "RPBE": 0.24, "ωB97M-V": -0.43}, {"member": "α-cristobalite SiO₂(101) with 4.9 single silanols per nm²", "note": "Its own record lists a doubt.", "r²SCAN+rVV10": -0.34, "CCSD(T) on a cluster": -0.39, "HSE06-D3(BJ)": -0.43, "rev-vdW-DF2": -0.31, "RPBE": 0.25, "ωB97M-V": -0.39}, {"member": "β-Si₃N₄(0001) with 6.0 NH₂ and 6.0 NH per nm²", "r²SCAN+rVV10": -0.33, "CCSD(T) on a cluster": -0.42, "HSE06-D3(BJ)": -0.44, "rev-vdW-DF2": -0.26, "RPBE": 0.45, "ωB97M-V": -0.42}], "agreement": {"margin": 0.03, "all methods but CCSD(T) on a cluster and RPBE": {"on_each_member's_sign": {"agree": 4, "disagree": 0}, "on_each_pair's_order": {"agree": 4, "disagree": 0, "too_close_to_tell": 2}}, "all methods": {"on_each_member's_sign": {"agree": 0, "disagree": 4}, "on_each_pair's_order": {"agree": 2, "disagree": 0, "too_close_to_tell": 4}}, "HSE06-D3(BJ) against r²SCAN+rVV10": {"on_each_member's_sign": {"agree": 4, "disagree": 0}, "on_each_pair's_order": {"agree": 5, "disagree": 0, "too_close_to_tell": 1}, "mean_difference": -0.117, "mean_absolute_difference_as_percent_of_the_mean_size": 30.1, "mean_absolute_difference_in_changes_between_members_as_percent_of_their_mean_size": 32.8}, "rev-vdW-DF2 against r²SCAN+rVV10": {"on_each_member's_sign": {"agree": 4, "disagree": 0}, "on_each_pair's_order": {"agree": 5, "disagree": 0, "too_close_to_tell": 1}, "mean_difference": 0.0275, "mean_absolute_difference_as_percent_of_the_mean_size": 8.3, "mean_absolute_difference_in_changes_between_members_as_percent_of_their_mean_size": 43.1}, "ωB97M-V against r²SCAN+rVV10": {"on_each_member's_sign": {"agree": 4, "disagree": 0}, "on_each_pair's_order": {"agree": 4, "disagree": 0, "too_close_to_tell": 2}, "mean_difference": -0.06, "mean_absolute_difference_as_percent_of_the_mean_size": 15.4, "mean_absolute_difference_in_changes_between_members_as_percent_of_their_mean_size": 20.7}, "RPBE against r²SCAN+rVV10": {"on_each_member's_sign": {"agree": 0, "disagree": 4}, "on_each_pair's_order": {"agree": 3, "disagree": 0, "too_close_to_tell": 3}, "mean_difference": 0.677, "mean_absolute_difference_as_percent_of_the_mean_size": 173.7, "mean_absolute_difference_in_changes_between_members_as_percent_of_their_mean_size": 115.5}, "CCSD(T) on a cluster against r²SCAN+rVV10": {"on_each_member's_sign": {"agree": 3, "disagree": 0}, "on_each_pair's_order": {"agree": 2, "disagree": 0, "too_close_to_tell": 1}, "mean_difference": -0.0633, "mean_absolute_difference_as_percent_of_the_mean_size": 16.1, "mean_absolute_difference_in_changes_between_members_as_percent_of_their_mean_size": 22.2}}}, {"quantity": "the reaction energy, in eV", "methods_and_checks": [{"for": ["amorphous SiO₂ with 4.1 OH per nm²", "α-cristobalite SiO₂(101) with 4.9 single silanols per nm²", "β-Si₃N₄(0001) with 6.0 NH₂ and 6.0 NH per nm²"], "about": "Plane-wave PAW DFT on slabs in the DFT code, with no zero-point terms. A learned potential proposed the structures, r²SCAN+rVV10 converged them, and any other method is a single point on those. This sort of step missed our check against measurements. Against 4 measured apparent activation energies, of silanes with silica's OH and of water with Al–CH₃, with zero-point terms added, r²SCAN+rVV10 was off by 0.27 eV on average (31% of their mean size), and too low in 2. On the same structures the error was 0.26 eV (30%) in HSE06-D3(BJ), 0.28 eV (33%) in rev-vdW-DF2, 0.48 eV (56%) in RPBE. Of 5 differences over 0.3 eV between those cases, r²SCAN+rVV10 had the right sign in 3, and was off by 0.45 eV (55%) on average. One reference was measured in supercritical CO₂, and one is our slope through two measured rates. No barrier of a metal precursor, or on a nitride, was checked. As a rough test of energies, one molecule's ligand exchanges in r²SCAN+rVV10 released this share of a whole cycle's measured heat, which includes the film's condensation: 72% for Al₂O₃. RPBE has no dispersion term, so can put a state that dispersion binds, as it does a large adsorbed molecule, far too high. The methods' agreement is therefore also counted without it. A value “on a cluster” is a hybrid's on the slab, corrected to the named method on a cluster that is cut from it, and so isn't independent of that hybrid's."}, {"for": ["hydroxylated α-Al₂O₃(0001), with 15.3 bridging OH per nm²"], "about": "Plane-wave PAW DFT on slabs in the DFT code, with no zero-point terms. A learned potential proposed the structures, r²SCAN+rVV10 converged them, and any other method is a single point on those. This sort of step missed our check against measurements. Against 4 measured apparent activation energies, of silanes with silica's OH and of water with Al–CH₃, with zero-point terms added, r²SCAN+rVV10 was off by 0.27 eV on average (31% of their mean size), and too low in 2. On the same structures the error was 0.26 eV (30%) in HSE06-D3(BJ), 0.28 eV (33%) in rev-vdW-DF2, 0.48 eV (56%) in RPBE. Of 5 differences over 0.3 eV between those cases, r²SCAN+rVV10 had the right sign in 3, and was off by 0.45 eV (55%) on average. One reference was measured in supercritical CO₂, and one is our slope through two measured rates. No barrier of a metal precursor, or on a nitride, was checked. As a rough test of energies, one molecule's ligand exchanges in r²SCAN+rVV10 released this share of a whole cycle's measured heat, which includes the film's condensation: 72% for Al₂O₃. RPBE has no dispersion term, so can put a state that dispersion binds, as it does a large adsorbed molecule, far too high. The methods' agreement is therefore also counted without it."}], "members": [{"member": "amorphous SiO₂ with 4.1 OH per nm²", "note": "It lies at whichever site of one amorphous patch its own search chose, so a difference from another member can be that of their sites.", "r²SCAN+rVV10": -1.08, "CCSD(T) on a cluster": -1.19, "HSE06-D3(BJ)": -1.02, "rev-vdW-DF2": -1.02, "RPBE": -0.66, "ωB97M-V": -1.19}, {"member": "hydroxylated α-Al₂O₃(0001), with 15.3 bridging OH per nm²", "note": "Its own record lists a doubt.", "r²SCAN+rVV10": -1.13, "HSE06-D3(BJ)": -1.11, "rev-vdW-DF2": -1.05, "RPBE": -0.5, "ωB97M-V": -1.24}, {"member": "α-cristobalite SiO₂(101) with 4.9 single silanols per nm²", "note": "Its own record lists a doubt.", "r²SCAN+rVV10": -1.01, "CCSD(T) on a cluster": -1.12, "HSE06-D3(BJ)": -0.96, "rev-vdW-DF2": -0.94, "RPBE": -0.65, "ωB97M-V": -1.11}, {"member": "β-Si₃N₄(0001) with 6.0 NH₂ and 6.0 NH per nm²", "r²SCAN+rVV10": -0.7, "CCSD(T) on a cluster": -0.8, "HSE06-D3(BJ)": -0.71, "rev-vdW-DF2": -0.66, "RPBE": -0.28, "ωB97M-V": -0.81}], "agreement": {"margin": 0.03, "all methods but CCSD(T) on a cluster and RPBE": {"on_each_member's_sign": {"agree": 4, "disagree": 0}, "on_each_pair's_order": {"agree": 5, "disagree": 0, "too_close_to_tell": 1}}, "all methods": {"on_each_member's_sign": {"agree": 4, "disagree": 0}, "on_each_pair's_order": {"agree": 3, "disagree": 2, "too_close_to_tell": 1}}, "HSE06-D3(BJ) against r²SCAN+rVV10": {"on_each_member's_sign": {"agree": 4, "disagree": 0}, "on_each_pair's_order": {"agree": 6, "disagree": 0}, "mean_difference": 0.03, "mean_absolute_difference_as_percent_of_the_mean_size": 3.6, "mean_absolute_difference_in_changes_between_members_as_percent_of_their_mean_size": 17.6}, "rev-vdW-DF2 against r²SCAN+rVV10": {"on_each_member's_sign": {"agree": 4, "disagree": 0}, "on_each_pair's_order": {"agree": 5, "disagree": 0, "too_close_to_tell": 1}, "mean_difference": 0.0625, "mean_absolute_difference_as_percent_of_the_mean_size": 6.4, "mean_absolute_difference_in_changes_between_members_as_percent_of_their_mean_size": 9.6}, "ωB97M-V against r²SCAN+rVV10": {"on_each_member's_sign": {"agree": 4, "disagree": 0}, "on_each_pair's_order": {"agree": 6, "disagree": 0}, "mean_difference": -0.108, "mean_absolute_difference_as_percent_of_the_mean_size": 11.0, "mean_absolute_difference_in_changes_between_members_as_percent_of_their_mean_size": 2.2}, "RPBE against r²SCAN+rVV10": {"on_each_member's_sign": {"agree": 4, "disagree": 0}, "on_each_pair's_order": {"agree": 3, "disagree": 2, "too_close_to_tell": 1}, "mean_difference": 0.457, "mean_absolute_difference_as_percent_of_the_mean_size": 46.7, "mean_absolute_difference_in_changes_between_members_as_percent_of_their_mean_size": 59.6}, "CCSD(T) on a cluster against r²SCAN+rVV10": {"on_each_member's_sign": {"agree": 3, "disagree": 0}, "on_each_pair's_order": {"agree": 3, "disagree": 0}, "mean_difference": -0.107, "mean_absolute_difference_as_percent_of_the_mean_size": 11.5, "mean_absolute_difference_in_changes_between_members_as_percent_of_their_mean_size": 2.6}}}]}